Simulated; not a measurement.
{"formula": "ZnFeGe2O6", "space_group": "C2/c", "property": "orbital make-up of the electronic states", "method": {"name": "r²SCAN+U (U = 2.5 eV on Fe), with Löwdin's projections of the states", "program": "our DFT code", "known_error": "In our tests on eleven compounds of Cr to Ni, VASP's U, which acts on other orbitals than our DFT code's, gave the d states 1 to 9 points more of the valence edge, in one made the lowest empty state another band's, and moved the d states' centre up by up to 0.4 eV and the anion's p down by up to 0.6 in the five where those were compared, while another choice of orbitals often changes a share by 10 to 60% of itself."}, "notes": ["Our DFT code projects the states on free atoms' orbitals, made orthogonal by Löwdin's method, and our own script averages over energy, so counts and shares are approximate.", "A shell's centre is the mean energy of the middle 80% of its filled states, over all its element's atoms, and its marks are the means around their 10% and 90% points. Its count includes its share of the bonds, so a formally empty shell has one too.", "What a shell has below the lowest energy that is counted, as in the 2s bands of N, O and F, is left out, so its count can be short.", "In our tests against measurement (in arXiv:1505.05245 and arXiv:2007.11150), r²SCAN put the d states of Zn and Cd 1.6 to 3.2 eV too high.", "Energies are from the valence-band top, and states are counted down to −12 eV, or −17 for Zn 3d and Ge 4s. A shell may have gaps between its marks, so its centre is a mean and needn't be a level. Weight in a distant band can pull a mark far out, and the centre too.", "The U lowers the filled states of the shell that it acts on and raises the empty ones, so these figures depend on its size.", "The shares of the highest filled and the lowest empty state are means over any states that are degenerate with them. Those within 0.3 eV can differ, since a flatter band nearby can outweigh that state.", "The remaining notes are on the crystal's structure and ground state.", "In our tests on oxides, the gap in r²SCAN with a U missed measured ones by 0.5 eV on average, and was about as often too wide as too narrow.", "r²SCAN+U can choose the wrong magnetic order, or give one to a crystal that really has none."], "caution": "Some of these results are doubtful; see the notes after them.", "structure": {"cell": {"a": 9.756, "b": 9.132, "c": 5.19, "beta": 101.58}, "sites": [["Zn", "4e", 0, 0.2321, 0.25], ["Fe", "4e", 0, 0.592, 0.25], ["Ge", "8f", 0.1986, 0.0927, 0.7786], ["O", "8f", 0.1143, 0.2405, 0.6119], ["O", "8f", 0.119, 0.4081, 0.1428], ["O", "8f", 0.1412, 0.067, 0.0838]], "relaxed_in": "r²SCAN+U (U = 2.5 eV on Fe)", "starting_structure": "a calculated one from the Materials Project"}, "values": {"filled_shells": {"Zn 3d": {"electrons_per_atom": 9.9, "centre_eV": -6.01, "lower_mark_eV": -7.1, "upper_mark_eV": -3.9}, "Fe 3d": {"electrons_per_atom": 6.2, "centre_eV": -3.37, "lower_mark_eV": -6.2, "upper_mark_eV": -0.4}, "Ge 4s": {"electrons_per_atom": 0.5, "centre_eV": -9.53, "lower_mark_eV": -10.5, "upper_mark_eV": -6.4}, "Ge 4p": {"electrons_per_atom": 1.0, "centre_eV": -6.43, "lower_mark_eV": -8.1, "upper_mark_eV": -3.8}, "O 2p": {"electrons_per_atom": 5.1, "centre_eV": -4.78, "lower_mark_eV": -8.0, "upper_mark_eV": -2.5}}, "shares_within_0.3_eV_of_the_valence_band_top_percent": {"Fe 3d": 92, "O 2p": 6, "Ge 4s": 1, "the rest": 1}, "shares_within_0.3_eV_of_the_conduction_band_bottom_percent": {"Ge 4s": 28, "O 2p": 11, "Ge 4p": 1, "Fe 3d": 1, "the rest": 58}, "shares_of_the_highest_filled_state_percent": {"Fe 3d": 93, "O 2p": 5, "the rest": 1}, "shares_of_the_lowest_empty_state_percent": {"Ge 4s": 28, "O 2p": 8, "Fe 3d": 2, "Ge 4p": 1, "the rest": 62}}, "ground_state": {"method": "r²SCAN+U", "program": "our DFT code", "energy_above_hull_meV_per_atom": 26, "magnetic_order": "antiferromagnetic"}, "notes_on_the_results": {"notes": ["The rest of the states lies in shells that aren't named, such as most elements' outer s, or in no orbital, as between the atoms. At the conduction-band bottom it is so large that the named shells are a poor description. Most metals' empty p shells aren't projected on, so their neighbours' counts and shares take in part of that weight.", "The remaining notes are on the crystal's structure and ground state.", "The electrons with a U may settle in several states, and this is the lowest that a search found in this cell."]}, "run_times": {"this_property": ["Our DFT code, r²SCAN+U single point with density of states (40 atoms, 72 k-points, 396-point k-mesh for the density of states, spin-polarised): 2.6 min on 16 vCPUs (AMD EPYC)."]}}